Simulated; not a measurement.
{"property": "how strain changes a hop's barrier", "host": "zinc-blende BN", "formula": "BN", "defect": "an interstitial Ni", "symbol": "Ni_i", "method": "Plane-wave PAW DFT, in a supercell of 256 sites with one k-point away from Γ, Gaussian smearing of 0.01 eV and no symmetry, at 0 K and without vibrations, dispersion or spin–orbit coupling. The starts are the lowest form and the highest saddle of the lowest path for long-range travel that a search with elastic bands had found in r²SCAN, without strain and with an older build. r²SCAN relaxed the atoms to 0.005 eV/Å without strain, and to 0.01 at each strain of the series. The saddle, to twice those forces, came from a minimum-mode search that tested its curvature and order once but not its ends, and was mostly followed by relaxations across that mode and our own Newton steps along it. HSE06 and PBEsol each moved the atoms again, without strain. Each method has its own lattice and elastic constants, and its cutoff's middle is 570 eV in r²SCAN, 510 eV in HSE06 and 510 eV in PBEsol. Each relaxed cell was searched for lower electronic states. A strained one starts from the unstrained structure and magnetic order, so another form may come lower under strain. Dipoles come from the stress less the perfect supercell's, averaged over the defect's own symmetry.", "known_error": "This kind missed its check against measurements. The main methods missed five measured migration volumes, all small, by 93% of their mean size on average. Only one was in a host with a gap, germanium, where r²SCAN has the right sign but over twice the size. No saddle's anisotropy was checked. A migration volume can depend on the supercell's size, mostly in oxides and Ge. In r²SCAN a larger supercell changed 13 of 77 migration volumes by over 10% and 0.5 Å³, with a median of 19% among those. Ten of them were among the 32 in oxides, and two among the five in Ge.", "definitions": "Strain and stress are positive in tension. The conventional cell's a lies along x and its b in the plane of x and y, and tensors are listed as xx, yy, zz, yz, xz and xy. The elastic dipole is minus the formation energy's slope in the strain, with the atoms' chemical potentials fixed. The relaxation volume is that energy's slope in the pressure, where 1 Å³ is 6.24 meV/GPa. It's the crystal's change of volume at a fixed number of sites. An atom's listed neighbours are only its nearest, and may leave out bonds that are over about a tenth longer. The barrier is the saddle's energy over the lowest form's, which needn't lie beside it, and leaves out the defect's formation. The migration dipole is the saddle's less the mean over the lowest form's orientations, and a positive migration volume means that pressure raises the barrier. Under biaxial strain the crystal is a film on the named plane with a free face, and under uniaxial stress a bar along the named direction with free sides, both by linear elasticity. Slopes are for the printed orientation under each equivalent plane or direction. The series takes at each sign the one that lowers the energy most, as if the defect could turn, and does so for the form and the saddle separately, so it gives the easiest copy of this hop, which needn't be enough for long-range travel. The barrier's slopes hold only while a strain splits the lowest form's orientations by less than kT.", "notes": ["This charge needn't be the stable one at a given Fermi level.", "At a biaxial strain of -1% in r²SCAN, the lowest form may have changed its form, as an atom moved 0.20 Å and its energy is 21 meV lower than the stresses account for.", "At a uniaxial strain of -1% in r²SCAN, the lowest form may have changed its form, as an atom moved 0.23 Å and its energy is 52 meV lower than the stresses account for.", "At a uniaxial strain of +1% in r²SCAN, the lowest form may have changed its form, as an atom moved 0.40 Å and its energy is 46 meV lower than the stresses account for."], "host_crystal": {"space_group": "F-43m", "a_b_c_Å": {"r²SCAN": [3.61, 3.61, 3.61], "HSE06": [3.596, 3.596, 3.596], "PBEsol": [3.606, 3.606, 3.606]}, "volume_per_atom_Å3": {"r²SCAN": 5.88, "HSE06": 5.81, "PBEsol": 5.86}, "bulk_modulus_GPa": {"r²SCAN": 390, "HSE06": 404, "PBEsol": 386}, "elastic_constants_in_r²SCAN_GPa": {"C11": 823, "C12": 174, "C44": 467}, "band_gap_eV": {"r²SCAN": 5.0, "HSE06": 5.8, "PBEsol": 4.29}, "gap_under_pressure_meV_per_GPa": {"r²SCAN": 3.3, "HSE06": 3.3, "PBEsol": 2.7}}, "lowest_form": {"charge": 0, "net_spin_μB": 0, "structure_in_r²SCAN": {"point_group_within_0.04_Å": "3", "in_words": "One Ni lies between the sites, with 3 N at 1.76 Å, 3 B at 1.84 Å, 1 N at 2.00 Å and 3 B at 2.14 Å. The host's other largest moves are N by 0.32 Å, N by 0.32 Å, N by 0.32 Å and B by 0.31 Å.", "nearest_atoms_Å": ["Ni 0.00 0.00 0.00", "N -0.88 -0.66 1.37", "N 1.37 -0.88 -0.66", "N -0.66 1.37 -0.88", "B 0.10 0.42 -1.79", "B -1.79 0.10 0.42", "B 0.42 -1.79 0.10", "N 1.16 1.16 1.16", "B 2.12 0.17 0.23", "B 0.23 2.12 0.17", "B 0.17 0.23 2.12"]}, "Bader_charges_and_volumes_in_r²SCAN": "Ni +0.23 e and 7.5 Å³; the perfect host's B +2.26 e and 1.5 Å³; the perfect host's N -2.26 e and 10.3 Å³", "elastic_dipole_eV": {"r²SCAN": [37.8, 37.8, 37.8, -7.2, -7.2, -7.2], "HSE06": [38.2, 38.2, 38.2, -7.7, -7.7, -7.7], "PBEsol": [36.0, 36.0, 36.0, -6.2, -6.2, -6.2]}, "relaxation_volume_Å3": {"r²SCAN": 15.5, "HSE06": 15.1, "PBEsol": 14.9}}, "saddle": {"charge": 0, "net_spin_μB": 0, "structure_in_r²SCAN": {"point_group_within_0.04_Å": "m", "in_words": "One Ni lies between the sites, with 4 B at 1.65 to 1.89 Å, 1 N at 1.75 Å and 4 N at 1.93 to 2.04 Å. One B has 1 N at 1.43 Å, 2 N at 1.60 Å and 1 Ni at 1.65 Å, and lies 0.49 Å from a site of B, which in the perfect crystal has 4 neighbours at a mean 1.56 Å. The host's other largest moves are N by 0.37 Å.", "nearest_atoms_Å": ["B 0.57 -0.20 0.57", "Ni -0.57 0.20 -0.57", "N 1.22 -1.28 1.22", "N -0.60 0.61 1.31", "N 1.31 0.61 -0.60", "N -0.85 -1.51 -0.85", "B -1.71 -0.50 -1.72", "B 0.23 1.55 -1.61", "B -1.61 1.55 0.23", "N -0.69 0.57 -2.57", "N -2.57 0.57 -0.69"]}, "Bader_charges_and_volumes_in_r²SCAN": "Ni +0.14 e and 7.2 Å³; B +2.01 e and 2.0 Å³", "elastic_dipole_eV": {"r²SCAN": [37.7, 36.9, 37.7, 7.5, 15.3, 7.5], "HSE06": [37.6, 36.9, 37.6, 8.4, 15.0, 8.4], "PBEsol": [36.4, 35.6, 36.4, 6.8, 14.9, 6.8]}, "relaxation_volume_Å3": {"r²SCAN": 15.4, "HSE06": 14.8, "PBEsol": 15.0}}, "hop": {"largest_moves_between_its_ends": "Ni by (1.3, 0.0, -1.3) Å", "barrier_eV": {"r²SCAN": 1.31, "HSE06": 1.22, "PBEsol": 1.38}, "migration_dipole_eV": {"r²SCAN": [-0.1, -0.9, -0.1, 7.5, 15.3, 7.5], "HSE06": [-0.5, -1.3, -0.5, 8.4, 15.0, 8.4], "PBEsol": [0.5, -0.4, 0.5, 6.8, 14.9, 6.8]}, "migration_volume_Å3": {"r²SCAN": -0.1, "HSE06": -0.3, "PBEsol": 0.1}, "slopes_of_the_barrier": {"meV_per_%_of_biaxial_strain": {"(0 0 1), (1 0 0)": {"r²SCAN": 9, "HSE06": 16, "PBEsol": 1}, "(0 1 0)": {"r²SCAN": -2, "HSE06": 5, "PBEsol": -11}}, "meV_per_%_of_strain_under_uniaxial_stress": {"[1 1 0], [0 1 1]": {"r²SCAN": -70, "HSE06": -75, "PBEsol": -67}, "[1 -1 0], [0 1 -1]": {"r²SCAN": 79, "HSE06": 91, "PBEsol": 68}, "[1 0 -1]": {"r²SCAN": 151, "HSE06": 151, "PBEsol": 141}, "[1 0 1]": {"r²SCAN": -153, "HSE06": -147, "PBEsol": -153}}}, "classical_rates_with_an_assumed_prefactor_of_1e13_per_s": {"at_400_°C": {"log10_of_hops_per_s": {"r²SCAN": 3.2, "HSE06": 3.8, "PBEsol": 2.7}, "factor_at_1_GPa_of_pressure": {"r²SCAN": 1.0, "HSE06": 1.0, "PBEsol": 0.99}, "range_of_the_methods_in_decades": 1.2}}}, "agreement_of_the_methods": "Each of the defect's volumes and slopes has 3 methods. Of the 8 that aren't close to zero, they differ on the sign of 1 (the biaxial slope for the barrier on (0 1 0)), and their range is a median 9% of the largest size.", "series_in_r²SCAN": {"hydrostatic_pressure": {"volume_change_%": [-1.5, 0.0, 1.5], "pressure_GPa": [6.04, 0.0, -5.69], "lowest_form": {"change_in_formation_energy_meV": [573, 0, -560], "mean_distance_from_Ni_to_its_3_nearest_N_Å": [1.752, 1.76, 1.768]}, "saddle": {"change_in_formation_energy_meV": [569, 0, -553], "mean_distance_from_Ni_to_its_2_nearest_B_Å": [1.702, 1.709, 1.717]}, "barrier_eV": [1.307, 1.311, 1.318]}, "biaxial_strain_on_(0 0 1)_unless_another_is_named": {"strain_%": [-2.0, -1.0, 0.0, 1.0, 2.0], "stress_GPa": [-19.91, -9.59, 0.0, 8.9, 17.17], "volume_change_per_unit_strain": 1.58, "lowest_form": {"change_in_formation_energy_meV": [1148, 566, 0, -604, -1192], "mean_distance_from_Ni_to_its_3_nearest_N_Å": [1.747, 1.754, 1.76, 1.77, 1.778]}, "saddle": {"plane": ["(0 0 1)", "(0 0 1)", null, "(0 1 0)", "(0 1 0)"], "change_in_formation_energy_meV": [1193, 591, 0, -592, -1174], "mean_distance_from_Ni_to_its_2_nearest_B_Å": [1.699, 1.704, 1.709, 1.722, 1.736]}, "barrier_eV": [1.357, 1.337, 1.311, 1.324, 1.33]}, "uniaxial_stress_along_[1 1 0]_unless_another_is_named": {"strain_%": [-1.0, 0.0, 1.0], "stress_GPa": [-9.6, 0.0, 8.99], "volume_change_per_unit_strain": 0.79, "lowest_form": {"direction": ["[1 1 0]", null, "[1 -1 0]"], "change_in_formation_energy_meV": [122, 0, -489], "mean_distance_from_Ni_to_its_3_nearest_N_Å": [1.766, 1.76, 1.804]}, "saddle": {"direction": ["[1 0 -1]", null, "[1 0 1]"], "change_in_formation_energy_meV": [142, 0, -458], "mean_distance_from_Ni_to_its_2_nearest_B_Å": [1.714, 1.709, 1.727]}, "barrier_eV": [1.332, 1.311, 1.343]}}, "run_times": ["r²SCAN relaxation and search for lower states of the perfect supercell, in the DFT code (256 atoms): 100 s on 8 vCPUs (AMD EPYC).", "r²SCAN relaxation and search for lower states, in the DFT code, 2 runs (257 atoms): 263 to 274 s each on 8 vCPUs (AMD EPYC).", "r²SCAN relaxations and searches for lower states under strain of the perfect supercell, in the DFT code, 7 runs (256 atoms): 153 to 380 s each on 8 vCPUs (AMD EPYC).", "r²SCAN relaxations and searches for lower states under strain, in the DFT code (257 atoms): 1,553 s on 8 vCPUs (AMD EPYC 9755).", "r²SCAN saddle search and search for lower states, in the DFT code (257 atoms): 578 s on 8 vCPUs (AMD EPYC).", "r²SCAN saddle searches and searches for lower states under strain, in the DFT code (257 atoms): 2,674 s on 8 vCPUs (Intel Xeon).", "HSE06 relaxation and search for lower states of the perfect supercell, in the DFT code (256 atoms): 29 s on one H200.", "HSE06 relaxation and search for lower states, in the DFT code (257 atoms): 37 s on one H100.", "HSE06 saddle search and search for lower states, in the DFT code (257 atoms): 48 s on one H100.", "PBEsol relaxation and search for lower states of the perfect supercell, in the DFT code (256 atoms): 63 s on 8 vCPUs (AMD EPYC).", "PBEsol relaxation and search for lower states, in the DFT code (257 atoms): 77 s on 8 vCPUs (AMD EPYC).", "PBEsol saddle search and search for lower states, in the DFT code (257 atoms): 363 s on 8 vCPUs (Intel Xeon)."]}